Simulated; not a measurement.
{"formula": "Rb2GdInO4", "space_group": "P-3m1", "property": "electric field gradients and quadrupole couplings", "method": {"name": "r²SCAN", "program": "dft", "known_error": "In our tests on 74 crystals, none a known magnet or with a U, 83 quadrupole couplings lay typically 10% from the measured ones, but small ones can be far off, and in four salts with nearly degenerate d orbitals Fe's Mössbauer splittings were mostly 1.6 to 3 times too large."}, "notes": ["The gradients are for atoms at rest. Vzz is the tensor's principal value of largest size. A coupling is the size of eQVzz/h, for the isotope's tabulated quadrupole moment Q (Stone, IAEA, INDC(NDS)-0833, 2021). A site's number counts its element's sites in the structure's order.", "Spin–orbit coupling is left out, which can move the gradients at and beside Gd and In. In our tests it moved some heavy elements' by next to nothing, and Bi's in Bi₂Se₃ by over half.", "The gradient at Gd is less sure than the known error says: in our tests on three metals, Gd's was 0.4 to 1.6 times the measured one.", "The gradients are those of the magnetic state, whose order, uneven filling of the orbitals or slight distortion can give a site a gradient or an asymmetry that the structure's symmetry forbids. Where it makes a site's atoms differ, the largest is given. An NQR line leaves out the hyperfine field of that order, which would split it.", "The remaining notes are on the crystal's structure and ground state.", "The gap of an oxide of Zn, Cd, In or tetravalent Sn in r²SCAN is often half the real one.", "r²SCAN can choose the wrong magnetic order, or give one to a crystal that really has none."], "values": {"sites": {"Rb": {"Vzz_1e21_V_per_m2": -13.2, "asymmetry": 0.0, "isotope": "87Rb", "quadrupole_coupling_size_MHz": 42.5, "highest_NQR_line_MHz": 21.2}, "Gd": {"Vzz_1e21_V_per_m2": 13.9, "asymmetry": 0.01, "isotope": "155Gd", "quadrupole_coupling_size_MHz": 426, "highest_NQR_line_MHz": 213}, "In": {"Vzz_1e21_V_per_m2": 8.26, "asymmetry": 0.0, "Vzz_axis": "along c", "isotope": "115In", "quadrupole_coupling_size_MHz": 154, "highest_NQR_line_MHz": 25.7}, "O1": {"Vzz_1e21_V_per_m2": -4.32, "asymmetry": 0.0, "isotope": "17O", "quadrupole_coupling_size_MHz": 2.68, "highest_NQR_line_MHz": 0.803}, "O2": {"Vzz_1e21_V_per_m2": 0.63, "asymmetry": 0.02, "isotope": "17O", "quadrupole_coupling_size_MHz": 0.392, "highest_NQR_line_MHz": 0.118}}}, "structure": {"cell": {"a": 3.448, "c": 12.891}, "sites": [["Rb", "2d", "1/3", "2/3", 0.2561], ["Gd", "1a", 0, 0, 0], ["In", "1b", 0, 0, 0.5], ["O", "2d", "1/3", "2/3", 0.5841], ["O", "2d", "1/3", "2/3", 0.9071]], "relaxed_in": "r²SCAN", "starting_structure": "a calculated one from the Open Quantum Materials Database"}, "ground_state": {"method": "r²SCAN", "program": "dft", "energy_above_hull_meV_per_atom": 17, "magnetic_order": "antiferromagnetic"}, "notes_on_the_results": {"notes": ["By Löwdin's projections, In's p orbital along the axis of Vzz holds 0.43 electrons, and the two across it 0.41 each on average. These counts move charge from anions to cations, so they compare only between sites with like neighbours, and to about 0.03 electron. In our tests an imbalance of under 0.2 electron followed the gradient poorly."]}, "run_times": {"this_property": ["r²SCAN single point with electric field gradients (16 atoms, 288 k-points, spin-polarised): 63 s on 16 vCPUs (Intel Xeon).", "r²SCAN single point (16 atoms, 288 k-points, spin-polarised): 31 s on 16 vCPUs (AMD EPYC).", "Together these used 25 vCPU-minutes."]}}